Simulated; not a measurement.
{"formula": "Na3AgNp2Te6", "space_group": "C2/m", "property": "Mössbauer parameters", "of": {"nucleus": "237Np"}, "method": {"name": "r²SCAN+rVV10", "program": "dft", "known_error": "In our tests its isomer shifts missed 6 measured ones by 6 mm/s on average, of a range of 92."}, "notes": ["The parameters are for atoms at rest. They are calculated with harder PAW data than usual. Velocities are for the γ ray of 59.54 keV. The coupling is eQVzz, for the ground level's tabulated quadrupole moment Q of +3886 mb (Stone, IAEA, INDC(NDS)-0833, 2021).", "The isomer shift is against NpAl₂, from the density at the nucleus by a straight line that is fitted to the measured shifts of 6 sites. So few sites, of which only one is in a metal, make the known error itself unsure. The one of Np(VI) was missed by 16 mm/s when it was left out of the fit. We haven't compared this nucleus's calculated couplings with measured ones.", "Spin–orbit coupling is left out, which can move the gradients at and beside Np and Te. In our tests it moved some heavy elements' by next to nothing, and Bi's in Bi₂Se₃ by over half.", "The gradients are those of the magnetic state, whose order, uneven filling of the orbitals or slight distortion can give a site a gradient or an asymmetry that the structure's symmetry forbids.", "The remaining notes are on the crystal's structure and ground state.", "A partly filled 5f shell has several states in r²SCAN, and a calculation can end in one that is up to 0.1 eV per atom above the lowest, with another gap and another ranking of the magnetic orders.", "The ground state's moments on neptunium are the spins alone, without the orbital moments that spin–orbit coupling brings. The real moments on neptunium, and their order, may be quite different, or they may vanish.", "With moments on an open 5f shell, the gap in r²SCAN+rVV10 was typically one to two thirds of HSE06's in our tests, both without spin–orbit coupling, which may narrow them.", "r²SCAN+rVV10 can choose the wrong magnetic order, or give one to a crystal that really has none."], "caution": "The crystal's structure or ground state is in some doubt; see the notes after the results.", "structure": {"cell": {"a": 7.594, "b": 13.165, "c": 7.82, "beta": 108.91}, "sites": [["Na", "2a", 0, 0, 0], ["Na", "4g", 0, 0.3356, 0], ["Ag", "2d", 0, 0.5, 0.5], ["Np", "4h", 0, 0.1667, 0.5], ["Te", "4i", 0.2402, 0, 0.7348], ["Te", "8j", 0.247, 0.331, 0.7341]], "relaxed_in": "r²SCAN+rVV10", "starting_structure": "a calculated one from the Alexandria database"}, "values": {"sites": {"Np": {"isomer_shift_mm_per_s": 4, "quadrupole_coupling_mm_per_s": null}}}, "ground_state": {"method": "r²SCAN+rVV10", "program": "dft", "energy_above_hull_meV_per_atom": 69, "magnetic_order": "antiferromagnetic"}, "notes_on_the_results": {"notes": ["At Np the calculation gives a quadrupole coupling eQVzz of −0.78 mm/s, from Vzz = −0.40 along b and η = 0.68, with Vzz in 10²¹ V/m².", "No quadrupole coupling is given as a value, since the f shell may be partly filled, and this calculation can't be relied on for which of its orbitals are filled.", "No hyperfine field is given, since at Np it usually comes mostly from the 5f electrons' orbital moment, which needs spin–orbit coupling.", "The remaining notes are on the crystal's structure and ground state.", "The ground state's band edges weren't searched for again with spin–orbit coupling, so its gap with that may be too wide."]}, "run_times": {"this_property": ["r²SCAN+rVV10 single point with electric field gradients (24 atoms, 147 k-points, spin-polarised, 800 eV cutoff): 6.3 min on 32 vCPUs (Intel Xeon)."]}}